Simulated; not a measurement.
{"formula": "AgIn3P2Te2", "space_group": "P-4m2", "property": "dielectric response", "method": {"name": "r²SCAN perturbation theory for the field, and r²SCAN+rVV10 finite displacements for the vibrations, at 0 K", "program": "dft"}, "notes": ["In our tests on crystals that have gaps under 1.5 eV and no Pb or Bi, the electronic permittivity was up to 40% off.", "The indices and the reflectance, at normal incidence, hold well below the gap and above the vibrations, and the polarisability is by Clausius and Mossotti's relation. A single permittivity is a mean over directions, and the single index and the reflectance follow from the mean electronic permittivity. The principal indices are listed lowest first, and the birefringence is their spread.", "Tensors have x along a and y in the plane of a and b, and a Born tensor is that of the atom at its site's listed position, with a row for each direction of the field. An element's sites are numbered in the structure's order.", "The listed frequencies are harmonic, at Γ and transverse, with each degenerate set given once. Stability away from Γ wasn't calculated.", "The static permittivity is for a cell that keeps its shape, so it leaves out any part from a piezoelectric strain.", "The remaining notes are on the crystal's structure and ground state.", "The ground state's two gaps alone don't show whether spin–orbit coupling has inverted the bands.", "r²SCAN+rVV10 puts Cu's and Ag's filled d levels too high, so such a compound's gap is typically 0.6 to 1.1 eV too narrow, and can close.", "With spin–orbit coupling a gap in r²SCAN+rVV10 is usually too narrow, unless the bands are inverted, so it needn't be nearer the real one than the gap without."], "caution": "Some of these results are doubtful; see the notes after them.", "values": {"static_permittivity": 12.9, "electronic_permittivity": 10.4, "ionic_permittivity": 2.56, "refractive_index": 3.22, "principal_refractive_indices": [3.206, 3.223, 3.223], "birefringence": 0.016, "reflectance_below_the_gap": 0.276, "electronic_polarisability_Å3_per_formula_unit": 42.2, "static_permittivity_tensor": [[13.2, 0, 0], [0, 13.2, 0], [0, 0, 12.3]], "electronic_permittivity_tensor": [[10.4, 0, 0], [0, 10.4, 0], [0, 0, 10.3]], "born_charges_e": [{"site": "Ag", "mean": 1.18, "tensor": [[1.12, 0, 0], [0, 1.12, 0], [0, 0, 1.32]]}, {"site": "In1", "mean": 2.56, "tensor": [[2.67, 0, 0], [0, 2.67, 0], [0, 0, 2.35]]}, {"site": "In2", "mean": 2.66, "tensor": [[2.8, 0, 0], [0, 2.72, 0], [0, 0, 2.47]]}, {"site": "P", "mean": -2.68, "tensor": [[-2.96, 0, 0], [0, -2.72, 0], [0, 0, -2.37]]}, {"site": "Te", "mean": -1.86, "tensor": [[-2.4, 0, 0], [0, -1.23, 0], [0, 0, -1.94]]}], "infrared_active_frequencies_cm-1": [23, 46, 64, 97, 132, 135, 166, 184, 294, 300, 305], "permittivity_that_each_adds": [0.0, 0.02, 0.0, 0.0, 0.27, 0.13, 0.53, 0.2, 1.06, 0.36, 0.0], "other_optical_frequencies_cm-1": [86, 180, 310], "highest_polar_longitudinal_frequency_cm-1": 316}, "structure": {"cell": {"a": 4.301, "c": 12.629}, "sites": [["Ag", "1a", 0, 0, 0], ["In", "1d", 0, 0, 0.5], ["In", "2f", 0.5, 0.5, 0.2755], ["P", "2g", 0, 0.5, 0.3877], ["Te", "2g", 0, 0.5, 0.8642]], "relaxed_in": "r²SCAN+rVV10", "starting_structure": "a calculated one, made by putting other elements into a structure from the Materials Project or the Crystallography Open Database and relaxing it with the learned potential PET-OMat"}, "ground_state": {"method": "r²SCAN+rVV10", "program": "dft", "energy_above_hull_meV_per_atom": 25, "magnetic_order": "none"}, "notes_on_the_results": {"notes": ["The least direct gap is only 0.33 eV in r²SCAN, whose gaps are usually too narrow, so the electronic permittivity and the figures that follow from it may be too large. In our tests r²SCAN's ε∞ was 7% above measurement in GaAs, but 29% in Cu₂O, whose band edge has d states.", "Of the 2.56 that the ions add to the mean permittivity, 1.06 comes from the vibration at 294 cm⁻¹ (kinetic energy 82% P and 18% In), 0.53 from that at 166 cm⁻¹ (50% In and 50% Te) and 0.36 from that at 300 cm⁻¹ (83% P and 17% In). The lowest vibration that adds 0.1 or more is at 132 cm⁻¹ (55% Te and 44% Ag), and adds 0.27. The polar vibrations' mean frequency, weighted by what each adds and taken over inverse squares, is 199 cm⁻¹. That leaves out those under 132 cm⁻¹, which together add only 0.02.", "The lowest optical vibration's kinetic energy is 41% Ag, 36% Te and 20% In, and the highest one's 91% P.", "Spin–orbit coupling may invert the bands, and these values, which leave it out, could then be far off."], "on_the_method": {"known_error": "In our tests against measurements, in r²SCAN, electronic permittivities over 5, in transition metals' compounds, were typically 16% too high (12 crystals), and static ones under 20 in those compounds were 13% off (10, mostly measured at room temperature)."}}, "run_times": {"this_property": ["r²SCAN+rVV10 finite-difference Γ-point phonons with their ground state (8 atoms, 144 k-points): 72 s on 16 vCPUs (AMD EPYC).", "r²SCAN DFPT permittivity and Born charges with their ground state (8 atoms, 144 k-points, 1,125-point k-mesh for the density and further k-points of its own for the field's response): 57 s on 16 vCPUs (AMD EPYC).", "Together these used 34 vCPU-minutes."]}}